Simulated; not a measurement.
{"formula": "CuRuTeO6", "space_group": "C2/c", "property": "electric field gradients and quadrupole couplings", "method": {"name": "r²SCAN+U (U = 3 eV on Cu)", "program": "dft", "known_error": "In our tests on 74 crystals, none a known magnet or with a U, 83 quadrupole couplings lay typically 10% from the measured ones, but small ones can be far off, and in four salts with nearly degenerate d orbitals Fe's Mössbauer splittings were mostly 1.6 to 3 times too large."}, "notes": ["The gradients are for atoms at rest. Vzz is the tensor's principal value of largest size. A coupling is the size of eQVzz/h, for the isotope's tabulated quadrupole moment Q (Stone, IAEA, INDC(NDS)-0833, 2021). A site's number counts its element's sites in the structure's order.", "Spin–orbit coupling is left out, which can move the gradients at and beside Te. In our tests it moved some heavy elements' by next to nothing, and Bi's in Bi₂Se₃ by over half.", "The gradients are those of the magnetic state, whose order, uneven filling of the orbitals or slight distortion can give a site a gradient or an asymmetry that the structure's symmetry forbids. Where it makes a site's atoms differ, the largest is given. An NQR line leaves out the hyperfine field of that order, which would split it.", "The remaining notes are on the crystal's structure and ground state.", "The magnetic orders were compared without spin–orbit coupling, which is strong on Ru, and can change which is lowest.", "r²SCAN+U can choose the wrong magnetic order, or give one to a crystal that really has none.", "Where Cu is beyond divalent, the gap and the moments can be false: r²SCAN with a U gave both to LaCuO₃, whose films are paramagnetic metals (Wang et al., arXiv:2504.07369, 2025).", "With a U, an order of the d orbitals can distort a crystal far more than it really does."], "caution": "Some of these results are doubtful; see the notes after them.", "structure": {"cell": {"a": 5.004, "b": 9.101, "c": 8.913, "beta": 91.61}, "sites": [["Cu", "4a", 0, 0, 0], ["Ru", "4e", 0, 0.3157, 0.25], ["Te", "4e", 0, 0.6424, 0.25], ["O", "8f", 0.155, 0.4824, 0.3686], ["O", "8f", 0.1805, 0.2034, 0.8639], ["O", "8f", 0.1819, 0.1516, 0.3708]], "relaxed_in": "r²SCAN+U (U = 3 eV on Cu)", "starting_structure": "a calculated one from the Alexandria database"}, "values": {"sites": {"Cu": {"Vzz_1e21_V_per_m2": -20.8, "asymmetry": 0.19, "isotope": "63Cu", "quadrupole_coupling_size_MHz": 110, "highest_NQR_line_MHz": 55.5}, "Ru": {"Vzz_1e21_V_per_m2": 9.16, "asymmetry": 0.24, "isotope": "101Ru", "quadrupole_coupling_size_MHz": 102, "highest_NQR_line_MHz": 30.2}, "Te": {"Vzz_1e21_V_per_m2": 5.41, "asymmetry": 0.15}, "O1": {"Vzz_1e21_V_per_m2": -11.0, "asymmetry": 0.52, "isotope": "17O", "quadrupole_coupling_size_MHz": 6.81, "highest_NQR_line_MHz": 1.95}, "O2": {"Vzz_1e21_V_per_m2": -8.97, "asymmetry": 0.94, "isotope": "17O", "quadrupole_coupling_size_MHz": 5.55, "highest_NQR_line_MHz": 1.48}, "O3": {"Vzz_1e21_V_per_m2": -13.3, "asymmetry": 0.46, "isotope": "17O", "quadrupole_coupling_size_MHz": 8.25, "highest_NQR_line_MHz": 2.38}}}, "ground_state": {"method": "r²SCAN+U", "program": "dft", "energy_above_hull_meV_per_atom": 76, "magnetic_order": "antiferromagnetic", "kind_of_order_is_decided_in_this_method": false}, "notes_on_the_results": {"notes": ["By Löwdin's projections, Cu's d orbitals hold 9.24 electrons, and dxy + dx²−y² − (dxz + dyz)/2 − dz² is −0.68, with z along the axis of Vzz. These counts move charge from anions to cations, so they compare only between sites with like neighbours, and to about 0.03 electron. A positive imbalance makes Vzz more positive, but uneven p orbitals, which aren't counted, often outweigh it.", "Where the asymmetry is near 1, Vzz's sign and axis say little.", "The remaining notes are on the crystal's structure and ground state.", "The crystal's relaxation began in space group P-31c with 18 atoms in the primitive cell, and didn't keep that symmetry.", "The electrons with a U may settle in several states, and this is the lowest that a search found in this cell.", "The ground state's band edges weren't searched for again with spin–orbit coupling, so its gap with that may be too wide.", "The crystal has moments on Ru, which has no U, and in our tests on such compounds the gap in r²SCAN+U was typically a third of HSE06's."]}, "run_times": {"this_property": ["r²SCAN+U single point with electric field gradients (36 atoms, 120 k-points, spin-polarised): 80 s on 16 vCPUs (AMD EPYC).", "r²SCAN+U single point (36 atoms, 120 k-points, spin-polarised): 89 s on 16 vCPUs (AMD EPYC).", "Together these used 45 vCPU-minutes."]}}